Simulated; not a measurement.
{"formula": "Sc2TiO5", "space_group": "Cmc2_1", "property": "Bader charges", "method": {"name": "r²SCAN, with Bader's analysis of the density", "program": "our DFT code", "known_error": "In our tests on over 100 crystals, our DFT code's and VASP's mean charges of an element differed by 0.01 e in the median, and by about 0.3 e at most, in perchlorates, where our DFT code's match a calculation with all the electrons."}, "notes": ["Sites are numbered by element in the order of the structure's list, and are given only where an element's atoms differ by 0.05 e or more.", "A Bader charge is not an oxidation state: in a salt it's usually smaller, and in an alloy it also counts how the atoms share the space.", "Our own script averages the atoms' charges, and gives any maximum of the density on a bond between two like atoms of a non-metal or metalloid to those atoms.", "The remaining notes are on the crystal's structure and ground state.", "In a wide-gap oxide of Ti, V, Nb, Ta, Mo or W, the gap in r²SCAN is typically 0 to 15% below the measured edge of absorption, by our tests."], "values": {"mean_charges_e": {"Sc": 2.1, "Ti": 2.34, "O": -1.31}, "charges_of_unlike_sites_e": {"O1": -1.24, "O2": -1.26, "O3": -1.37, "O4": -1.36, "O5": -1.31}, "mean_basin_volumes_Å3": {"Sc": 8.6, "Ti": 7.2, "O": 15.1}}, "structure": {"cell": {"a": 3.844, "b": 10.14, "c": 10.242}, "sites": [["Sc", "4a", 0, 0.1372, 0], ["Sc", "4a", 0, 0.1943, 0.3129], ["Ti", "4a", 0, 0.1331, 0.6226], ["O", "4a", 0, 0.0371, 0.1824], ["O", "4a", 0, 0.0539, 0.455], ["O", "4a", 0, 0.2289, 0.8049], ["O", "4a", 0, 0.3008, 0.4957], ["O", "4a", 0, 0.3148, 0.1332]], "relaxed_in": "r²SCAN", "starting_structure": "a calculated one from the Materials Project"}, "ground_state": {"method": "r²SCAN", "program": "our DFT code", "energy_above_hull_meV_per_atom": 0, "magnetic_order": "none"}, "run_times": {"this_property": ["Our DFT code, r²SCAN single point with Bader charges (16 atoms, 192 k-points): 47 s on 4 vCPUs (Intel Xeon)."]}}